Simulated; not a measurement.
{"formula": "Pt2CuSi4", "space_group": "R-3m", "property": "electric field gradients and quadrupole couplings", "method": {"name": "r²SCAN", "program": "dft", "known_error": "These runs use's own PAW data, which differ from the ground state's."}, "notes": ["The gradients are for atoms at rest. Vzz is the tensor's principal value of largest size. A coupling is the size of eQVzz/h, for the isotope's tabulated quadrupole moment Q (Stone, IAEA, INDC(NDS)-0833, 2021). A site's number counts its element's sites in the structure's order.", "Spin–orbit coupling is left out, which can move the gradients at and beside Pt. In our tests it moved some heavy elements' by next to nothing, and Bi's in Bi₂Se₃ by over half.", "We haven't compared a gradient at Pt with measurement, so the known error doesn't cover it."], "caution": "Some of these results are doubtful; see the notes after them.", "values": {"sites": {"Pt": {"Vzz_1e21_V_per_m2": 1.88, "asymmetry": 0.0, "Vzz_axis": "along c (along its bonds to Cu and Si)"}, "Cu": {"Vzz_1e21_V_per_m2": -5.48, "asymmetry": 0.0, "isotope": "63Cu", "quadrupole_coupling_size_MHz": 29.1, "highest_NQR_line_MHz": 14.6}, "Si1": {"Vzz_1e21_V_per_m2": 0.81, "asymmetry": 0.0}, "Si2": {"Vzz_1e21_V_per_m2": 2.7, "asymmetry": 0.0}}}, "structure": {"cell": {"a": 3.876, "c": 25.022}, "sites": [["Pt", "6c", 0, 0, 0.0998], ["Cu", "3a", 0, 0, 0], ["Si", "6c", 0, 0, 0.1977], ["Si", "6c", 0, 0, 0.3832]], "relaxed_in": "r²SCAN", "starting_structure": "a guess, made by putting other elements into a known structure and scaling its cell"}, "ground_state": {"method": "r²SCAN", "program": "dft", "energy_above_hull_meV_per_atom": 77, "magnetic_order": "none"}, "notes_on_the_results": {"notes": ["By Löwdin's projections in the DFT code, Pt's d orbitals hold 8.90 electrons, and dxy + dx²−y² − (dxz + dyz)/2 − dz² is +0.05, with z along the axis of Vzz. These counts move charge from anions to cations, so they compare only between sites with like neighbours, and to about 0.03 electron. A positive imbalance makes Vzz more positive, but uneven p orbitals, which aren't counted, often outweigh it.", "The gradient at Pt is what is left of large parts that cancel.", "At Cu, Si1 and Si2, a coarser mesh of k-points may change the gradient by up to a quarter, or by 0.04 × 10²¹ V/m² where it is small."]}, "run_times": {"this_property": ["r²SCAN single point with electric field gradients (7 atoms, 4,624 k-points): 2.4 min on 4 vCPUs (Intel Xeon).", "r²SCAN single point with electric field gradients on a coarser k-mesh as a check (7 atoms, 2,048 k-points): 33 s on 4 vCPUs (Intel Xeon).", "r²SCAN single point (7 atoms, 968 k-points): 19 s on 4 vCPUs (AMD EPYC).", "Together these used 13 vCPU-minutes."]}}